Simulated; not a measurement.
{"formula": "TlF3", "space_group": "Pnma", "property": "electronic permittivity and Born charges", "method": {"name": "HSE06 perturbation theory, with the ions held, on the structure from r²SCAN", "program": "our DFT code", "known_error": "In our tests of HSE06 on 19 crystals without moments, the electronic permittivity was typically 2% from the measured one, and at worst 35% too low."}, "notes": ["The indices and the reflectance, at normal incidence, hold well below the gap and above the vibrations, and the polarisability is by Clausius and Mossotti's relation. A single permittivity is a mean over directions, and the single index and the reflectance follow from the mean electronic permittivity. The principal indices are listed lowest first, and the birefringence is their spread.", "Tensors have x along a and y in the plane of a and b, and a Born tensor is that of the atom at its site's listed position, with a row for each direction of the field. An element's sites are numbered in the structure's order.", "The structure's stability wasn't tested in HSE06.", "The values leave out spin–orbit coupling.", "The remaining notes are on the crystal's structure and ground state.", "The gap of a halide in r²SCAN is typically 25 to 35% too narrow, by our tests."], "caution": "The crystal's structure or ground state is in some doubt; see the notes after the results.", "values": {"electronic_permittivity": 3.11, "refractive_index": 1.76, "principal_refractive_indices": [1.737, 1.743, 1.811], "birefringence": 0.074, "reflectance_below_the_gap": 0.076, "electronic_polarisability_Å3_per_formula_unit": 4.94, "electronic_permittivity_tensor": [[3.28, 0, 0], [0, 3.02, 0], [0, 0, 3.04]], "born_charges_e": [{"site": "Tl", "mean": 3.84, "tensor": [[3.98, 0, 0.46], [0, 3.77, 0], [-0.08, 0, 3.76]]}, {"site": "F1", "mean": -1.24, "tensor": [[-1.46, 0, 0.53], [0, -0.72, 0], [0.61, 0, -1.52]]}, {"site": "F2", "mean": -1.3, "tensor": [[-1.26, 0.02, 0.32], [0.05, -1.52, 0.33], [0.45, 0.29, -1.12]]}]}, "structure": {"cell": {"a": 5.908, "b": 7.023, "c": 4.828}, "sites": [["Tl", "4c", 0.1296, 0.25, 0.04], ["F", "4c", 0.464, 0.25, 0.8682], ["F", "8d", 0.1627, 0.5675, 0.8405]], "relaxed_in": "r²SCAN", "starting_structure": "a measured one from the Crystallography Open Database"}, "ground_state": {"method": "r²SCAN", "program": "our DFT code", "energy_above_hull_meV_per_atom": 0, "magnetic_order": "none"}, "notes_on_the_results": {"notes": ["The remaining notes are on the crystal's structure and ground state.", "Only estimates put some other structures of this formula higher, so one may still be lower. They rest partly on a stored DFT result in VASP's r²SCAN, shifted by a fit to the scale of our DFT code's r²SCAN, and partly on a structure that a learned potential relaxed, and DFT didn't."]}, "run_times": {"this_property": ["Our DFT code, HSE06 single point (16 atoms, 24 k-points): 11 s on 16 vCPUs (AMD EPYC).", "Our DFT code, HSE06 DFPT permittivity and Born charges with their ground state (16 atoms, 24 k-points, further k-points of its own for the field's response): 86 s on 16 vCPUs (AMD EPYC).", "Together these used 26 vCPU-minutes."]}}